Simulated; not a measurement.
{"series": "adsorption of a growth species, as the face changes (reaction: GaCl(g) → GaCl*; crystal: InP; cover: none)", "what_changes": "the face", "about": "These values are gathered from the members' own records, and the series may have further members that aren't given here. A pair of members is compared in the methods that have both. The methods disagree on it if two put it in opposite orders, each by more than any stated margin, and it's otherwise too close to tell if one is within that margin. Signs are counted likewise. A percentage is null where the mean size is within the margin. Agreement between methods doesn't show that they're right.", "quantities": [{"quantity": "the adsorption energy, in eV", "methods_and_checks": ["Plane-wave PAW DFT on slabs in the DFT code, with no zero-point terms. A learned potential proposed the structures, r²SCAN+rVV10 converged them, and any other method is a single point on those. This sort of step hasn't been checked against measurements. Where 17 of our saddles' energies from the gas were set against experiments, mostly for small molecules on silicon and metals, r²SCAN+rVV10 was off by 0.38 eV on average (70% of their mean size), and too low in 16. On the same structures the error was 0.30 eV (55%) in rev-vdW-DF2, 0.28 eV (51%) in RPBE. RPBE has no dispersion term, so can put a state that dispersion binds, as it does a large adsorbed molecule, far too high. The methods' agreement is therefore also counted without it."], "members": [{"member": "(001)-2×4 with mixed dimers", "note": "Its own record lists a doubt. It opens a bond of the surface's as it binds.", "r²SCAN+rVV10": -1.3, "HSE06-D3(BJ)": -1.37, "rev-vdW-DF2": -0.83, "RPBE": -0.39, "ωB97M-V": -1.17}, {"member": "(111)A-2×2", "r²SCAN+rVV10": -1.5, "HSE06-D3(BJ)": -1.58, "rev-vdW-DF2": -1.13, "RPBE": -0.7}], "agreement": {"margin": 0.03, "all methods but RPBE": {"on_each_member's_sign": {"agree": 2, "disagree": 0}, "on_each_pair's_order": {"agree": 1, "disagree": 0}}, "all methods": {"on_each_member's_sign": {"agree": 2, "disagree": 0}, "on_each_pair's_order": {"agree": 1, "disagree": 0}}, "HSE06-D3(BJ) against r²SCAN+rVV10": {"on_each_member's_sign": {"agree": 2, "disagree": 0}, "on_each_pair's_order": {"agree": 1, "disagree": 0}, "mean_difference": -0.075, "mean_absolute_difference_as_percent_of_the_mean_size": 5.4, "mean_absolute_difference_in_changes_between_members_as_percent_of_their_mean_size": 5.0}, "rev-vdW-DF2 against r²SCAN+rVV10": {"on_each_member's_sign": {"agree": 2, "disagree": 0}, "on_each_pair's_order": {"agree": 1, "disagree": 0}, "mean_difference": 0.42, "mean_absolute_difference_as_percent_of_the_mean_size": 30.0, "mean_absolute_difference_in_changes_between_members_as_percent_of_their_mean_size": 50.0}, "RPBE against r²SCAN+rVV10": {"on_each_member's_sign": {"agree": 2, "disagree": 0}, "on_each_pair's_order": {"agree": 1, "disagree": 0}, "mean_difference": 0.855, "mean_absolute_difference_as_percent_of_the_mean_size": 61.1, "mean_absolute_difference_in_changes_between_members_as_percent_of_their_mean_size": 55.0}}}]}